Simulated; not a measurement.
{"formula": "Mg5MnSe6", "space_group": "C2/m", "property": "electric field gradients and quadrupole couplings", "method": {"name": "r²SCAN", "program": "dft", "known_error": "In our tests on 74 crystals, none a known magnet or with a U, 83 quadrupole couplings lay typically 10% from the measured ones, but small ones can be far off, and in four salts with nearly degenerate d orbitals Fe's Mössbauer splittings were mostly 1.6 to 3 times too large."}, "notes": ["The gradients are for atoms at rest. Vzz is the tensor's principal value of largest size. A coupling is the size of eQVzz/h, for the isotope's tabulated quadrupole moment Q (Stone, IAEA, INDC(NDS)-0833, 2021). A site's number counts its element's sites in the structure's order.", "The gradients are those of the magnetic state, whose order, uneven filling of the orbitals or slight distortion can give a site a gradient or an asymmetry that the structure's symmetry forbids. Where it makes a site's atoms differ, the largest is given. An NQR line leaves out the hyperfine field of that order, which would split it.", "The remaining notes are on the crystal's structure and ground state.", "r²SCAN can choose the wrong magnetic order, or give one to a crystal that really has none."], "caution": "The crystal's structure or ground state is in some doubt; see the notes after the results.", "values": {"sites": {"Mg1": {"Vzz_1e21_V_per_m2": 0.006, "asymmetry": 0.38, "isotope": "25Mg", "quadrupole_coupling_size_MHz": 0.03, "highest_NQR_line_MHz": 0.009}, "Mg2": {"Vzz_1e21_V_per_m2": 0.0}, "Mg3": {"Vzz_1e21_V_per_m2": 0.0}, "Mn": {"Vzz_1e21_V_per_m2": -0.018, "asymmetry": 0.33, "Vzz_axis": "towards a neighbouring Se", "isotope": "55Mn", "quadrupole_coupling_size_MHz": 0.147, "highest_NQR_line_MHz": 0.043}, "Se1": {"Vzz_1e21_V_per_m2": 1.67, "asymmetry": 0.07}, "Se2": {"Vzz_1e21_V_per_m2": 1.71, "asymmetry": 0.03}}}, "structure": {"cell": {"a": 6.698, "b": 11.601, "c": 6.698, "beta": 109.46}, "sites": [["Mg", "2a", 0, 0, 0], ["Mg", "4g", 0, 0.3337, 0], ["Mg", "4h", 0, 0.1668, 0.5], ["Mn", "2d", 0, 0.5, 0.5], ["Se", "4i", 0.2504, 0, 0.7493], ["Se", "8j", 0.2495, 0.3336, 0.7495]], "relaxed_in": "r²SCAN", "starting_structure": "a calculated one from the Alexandria database"}, "ground_state": {"method": "r²SCAN", "program": "dft", "energy_above_hull_meV_per_atom": 20, "magnetic_order": "antiferromagnetic"}, "notes_on_the_results": {"notes": ["By Löwdin's projections, Mn's d orbitals hold 5.34 electrons, and dxy + dx²−y² − (dxz + dyz)/2 − dz² is 0.00, with z along the axis of Vzz. These counts move charge from anions to cations, so they compare only between sites with like neighbours, and to about 0.03 electron. A positive imbalance makes Vzz more positive, but uneven p orbitals, which aren't counted, often outweigh it.", "At Mg2 and Mg3, Vzz is under 0.005 in size, and is counted as zero.", "The remaining notes are on the crystal's structure and ground state.", "Without a U, the gap in r²SCAN of a compound with moments on an open d shell can be several times too narrow."]}, "run_times": {"this_property": ["r²SCAN single point with electric field gradients (24 atoms, 96 k-points, spin-polarised): 41 s on 16 vCPUs (AMD EPYC).", "r²SCAN single point (24 atoms, 96 k-points, spin-polarised): 80 s on 16 vCPUs (AMD EPYC).", "Together these used 32 vCPU-minutes."]}}